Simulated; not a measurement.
{"material": "amorphous SiO₂/largely crystalline HfO₂ with an oxide layer of 75% Pr and 25% Ba", "family": "dipole layers between amorphous silica and largely crystalline hafnia", "design": {"dopant": "Ba", "codopant": "Pr", "share": 75}, "added_cations_1e14_per_cm2": {"Ba": 1.81, "Pr": 5.44}, "method": "Learned potentials made this structure. NEP89 quenched the two films, and PET-MAD relaxed them, and then, with every mass set to 25 u, melted the middle of the stack at 5000 K, held it at 3200 K for 4.5 ps, cooled it to 1400 K in 9 ps and then to 100 K, and relaxed it. r²SCAN in our DFT code at 500 eV (PAW, Γ point, dipole correction) then relaxed it for up to 12 steps, towards 0.12 eV/Å. Atoms tagged 0 stayed where the potentials put them, and those tagged 2 moved as one body. The undoped stacks' and crystalline oxides' values were calculated beforehand in our DFT code, with the same PAW files. A threshold shift is the vacuum step of a blank, which is the same stack with a layer of HfO₂, less this stack's. The learned potential is poor for open 4f shells, so it melted La in place of Pr, and only the DFT relaxation tells the two apart. There Pr is trivalent, with its 4f electrons held in the core, so their levels are left out of the gap.", "check_against_measurements": "This method missed its check: for six elements, differences between mean shifts were 0.32 V off, where 0.25 was allowed and predicting no change gives 0.44. That supports a large change's direction, and not its size. The other quantities are unchecked. No measured shift was compared for Ba. No measured shift was compared for Pr.", "limits": "There is no silicon channel, gate metal or fixed charge, and the layer was put at the interface by hand. The potentials have no explicit long-range electrostatics. PET-MAD's energies favour large dipoles more than r²SCAN's do, so it probably exaggerates differences between layers. The slab's free faces can set its gap. The melt's height is fixed by an assumed volume for each oxide, which the added thickness mostly repeats.", "note": "This is one small glass. Its step scatters from glass to glass by 0.6 to 1.2 V, depending on the layer, so only the mean of many is a prediction. A state's shares are as our DFT code divides it among the atoms, and another division would give other shares.", "caution": "Some of these results are doubtful; see the notes after them.", "zero_of_the_shifts": "The blank only adds HfO₂ to HfO₂, which should shift nothing, yet its vacuum step lies 0.26 ± 0.05 V from that of the stack with no layer, for an unknown cause. So the zero of these shifts is unsure by about that much, and those from the blank were mostly more negative than the measured ones.", "threshold_shift_of_all_cells_V": {"mean": -0.905, "standard_error": 0.081, "cells": 128, "mean_from_the_stack_with_no_layer": -0.641}, "r2SCAN": {"vacuum_step_hafnia_less_silica_eV": -0.985, "slab_gap_eV": 4.082, "highest_filled_state_shares": {"Si": 0.02, "O": 0.94, "Hf": 0.01, "Pr": 0.02, "Ba": 0.02}, "lowest_empty_state_shares": {"Si": 0.0, "O": 0.46, "Hf": 0.4, "Pr": 0.14, "Ba": 0.0}, "threshold_shift_V": -0.488, "largest_force_left_eV_per_angstrom": 0.114, "dopants": {"Ba": {"effective_coordination_number": 5.34, "oxygen_bond_angstrom": 2.711, "share_of_its_oxygens_on_Si": 0.78, "share_of_its_oxygens_on_Hf": 0.22}, "Pr": {"effective_coordination_number": 5.75, "oxygen_bond_angstrom": 2.427, "share_of_its_oxygens_on_Si": 0.32, "share_of_its_oxygens_on_Hf": 0.68}}, "Si_O_Si_bridges": 44, "oxygens_on_one_Si": 9, "O_O_bonds": 0}, "structure_from_the_learned_potentials": {"cell_angstrom": [10.5, 10.5, 29.0], "elements": "Si Si O O O O O Si O O Si O O O Si O O O Si O O Si Si O O O O Si O O O O Si O Si O Si O Si O O O O O Si O Si Si Si O O Si Si O O O O O O Si O O O O O Si O Si Si O Si O O O O Hf O Hf Hf Hf O O O O O O Hf Hf Hf O O O Hf Hf Hf O O O O O Hf O O O O Hf Hf O O Hf O Hf O O O Hf Hf O O O Hf Hf O O Hf O Hf Hf O Hf O Hf O O O O O O O O O O O O O O O O Pr O O O Ba Pr O O Pr Pr O O Pr Pr Ba", "tags": "0001110101000000110010010001101100011110110111111000000001011011000101102221221221121121121221121121222211112222121212121211112221221111111122221111111111111111111", "positions_angstrom": [[7.484, 8.54, 6.035], [7.099, 0.85, 6.023], [1.597, 6.34, 5.692], [6.448, 2.652, 10.843], [6.555, 8.182, 13.953], [9.908, 0.824, 11.051], [4.735, 9.194, 8.701], [1.78, 8.879, 11.409], [6.748, 2.186, 5.157], [0.444, 9.634, 15.983], [2.865, 2.581, 6.16], [6.34, 3.605, 7.267], [8.898, 7.745, 6.081], [1.711, 3.65, 5.723], [1.023, 4.974, 6.334], [5.766, 0.5, 6.923], [9.41, 7.415, 15.478], [0.236, 3.221, 11.084], [5.43, 6.338, 5.798], [4.28, 2.982, 5.52], [4.347, 1.341, 9.776], [6.027, 9.98, 8.173], [9.657, 0.68, 7.853], [3.314, 2.732, 12.972], [5.428, 6.012, 7.413], [2.886, 7.628, 7.649], [1.308, 4.886, 7.936], [9.613, 8.792, 16.29], [1.512, 6.15, 10.19], [9.919, 5.189, 6.142], [6.585, 0.225, 9.518], [2.608, 5.088, 12.4], [6.574, 5.019, 8.05], [10.076, 2.051, 8.648], [5.82, 3.424, 5.726], [1.769, 1.492, 9.873], [5.769, 1.228, 10.591], [5.087, 4.381, 12.009], [1.46, 6.068, 11.81], [6.456, 7.503, 5.369], [3.214, 3.602, 10.275], [9.696, 5.09, 9.719], [7.07, 8.876, 7.583], [1.844, 7.527, 12.352], [6.603, 4.383, 11.201], [6.42, 4.88, 9.622], [9.684, 4.442, 11.206], [3.572, 3.847, 11.838], [9.481, 9.806, 10.557], [3.097, 2.569, 7.759], [2.08, 8.963, 5.563], [1.762, 10.338, 6.394], [2.645, 7.499, 6.045], [8.332, 1.097, 7.043], [2.472, 10.2, 7.837], [7.482, 9.965, 5.223], [10.321, 6.966, 8.093], [2.785, 8.68, 10.119], [4.007, 6.961, 5.355], [0.486, 5.788, 9.005], [2.273, 10.08, 12.305], [2.395, 1.121, 5.639], [9.374, 9.995, 8.928], [6.883, 5.953, 11.837], [0.201, 0.15, 6.723], [9.241, 6.435, 6.972], [7.943, 5.784, 7.663], [0.237, 1.901, 10.16], [3.154, 8.936, 8.571], [0.294, 8.888, 10.799], [3.104, 2.26, 9.353], [5.884, 4.93, 5.071], [5.809, 4.18, 21.913], [5.811, 7.681, 21.906], [8.336, 0.687, 22.107], [2.108, 9.645, 17.123], [8.333, 7.685, 22.104], [4.552, 0.68, 23.49], [7.971, 9.574, 18.517], [9.802, 4.183, 23.502], [3.082, 7.677, 22.097], [4.542, 2.61, 19.106], [5.508, 0.097, 15.221], [0.562, 0.693, 21.909], [1.86, 2.391, 20.203], [8.596, 4.69, 15.317], [4.554, 4.178, 23.496], [8.368, 2.614, 18.641], [5.366, 1.352, 16.674], [5.842, 2.432, 23.87], [1.665, 7.892, 18.106], [0.558, 4.181, 21.919], [9.802, 7.684, 23.491], [3.001, 6.35, 18.448], [0.473, 4.322, 19.742], [3.403, 2.426, 23.925], [1.726, 9.565, 20.251], [9.582, 9.442, 20.087], [0.594, 9.435, 23.853], [8.217, 9.624, 16.323], [1.97, 9.431, 22.386], [0.56, 7.679, 21.908], [3.086, 0.684, 22.1], [3.403, 9.428, 23.911], [9.633, 8.303, 17.906], [0.219, 0.722, 19.837], [5.797, 4.105, 19.781], [7.099, 2.579, 20.216], [8.652, 5.939, 23.924], [9.806, 0.684, 23.494], [5.813, 0.691, 21.911], [1.966, 2.431, 22.399], [6.778, 9.243, 20.228], [5.842, 9.432, 23.858], [9.066, 0.768, 18.489], [7.218, 5.933, 22.395], [2.693, 2.418, 18.251], [8.334, 4.184, 22.116], [5.649, 2.848, 15.009], [3.404, 5.933, 23.922], [5.894, 7.384, 19.743], [7.221, 9.435, 22.394], [6.924, 4.345, 18.045], [4.589, 5.69, 19.488], [0.392, 7.913, 19.792], [9.838, 2.562, 20.129], [4.551, 7.678, 23.485], [1.966, 5.928, 22.398], [8.655, 9.434, 23.922], [6.955, 3.969, 15.981], [0.592, 5.935, 23.87], [7.218, 2.434, 22.401], [1.254, 0.918, 18.064], [1.819, 6.078, 20.25], [5.537, 0.397, 11.984], [9.915, 6.111, 19.58], [7.03, 5.8, 20.306], [4.232, 8.172, 18.904], [3.624, 6.194, 16.583], [5.98, 5.626, 15.32], [8.654, 2.433, 23.929], [5.842, 5.932, 23.862], [0.594, 2.43, 23.873], [3.082, 4.18, 22.113], [10.436, 5.547, 12.214], [2.0, 4.373, 18.292], [3.668, 0.475, 17.759], [3.264, 9.25, 15.625], [8.058, 6.377, 13.744], [3.558, 2.662, 16.41], [6.207, 0.062, 18.076], [8.246, 4.0, 11.732], [5.931, 8.164, 11.206], [3.736, 0.555, 13.635], [8.277, 9.245, 11.427], [7.283, 2.127, 16.892], [3.894, 4.486, 14.975], [4.649, 0.038, 19.83], [6.95, 7.667, 18.048], [9.726, 3.982, 18.089], [5.398, 8.142, 15.953], [8.802, 6.051, 17.547], [7.697, 0.067, 13.761]]}, "structure_after_r2SCAN": {"cell_angstrom": [10.5, 10.5, 29.0], "elements": "Si Si O O O O O Si O O Si O O O Si O O O Si O O Si Si O O O O Si O O O O Si O Si O Si O Si O O O O O Si O Si Si Si O O Si Si O O O O O O Si O O O O O Si O Si Si O Si O O O O Hf O Hf Hf Hf O O O O O O Hf Hf Hf O O O Hf Hf Hf O O O O O Hf O O O O Hf Hf O O Hf O Hf O O O Hf Hf O O O Hf Hf O O Hf O Hf Hf O Hf O Hf O O O O O O O O O O O O O O O O Pr O O O Ba Pr O O Pr Pr O O Pr Pr Ba", "tags": "0001110101000000110010010001101100011110110111111000000001011011000101102221221221121121121221121121222211112222121212121211112221221111111122221111111111111111111", "positions_angstrom": [[7.484, 8.54, 6.035], [7.099, 0.85, 6.023], [1.597, 6.34, 5.692], [6.407, 2.689, 10.866], [6.788, 8.455, 13.663], [9.91, 0.81, 11.026], [4.735, 9.194, 8.701], [1.856, 8.921, 11.42], [6.748, 2.186, 5.157], [1.023, 9.95, 15.608], [2.865, 2.581, 6.16], [6.34, 3.605, 7.267], [8.898, 7.745, 6.081], [1.711, 3.65, 5.723], [1.023, 4.974, 6.334], [5.766, 0.5, 6.923], [9.938, 7.753, 15.03], [0.268, 3.21, 11.087], [5.43, 6.338, 5.798], [4.28, 2.982, 5.52], [4.362, 1.354, 9.729], [6.027, 9.98, 8.173], [9.657, 0.68, 7.853], [3.45, 2.801, 12.848], [5.428, 6.012, 7.413], [2.886, 7.628, 7.649], [1.308, 4.886, 7.936], [10.171, 9.123, 15.839], [1.531, 6.195, 10.156], [9.919, 5.189, 6.142], [6.612, 0.262, 9.482], [2.664, 5.138, 12.318], [6.574, 5.019, 8.05], [10.076, 2.051, 8.648], [5.82, 3.424, 5.726], [1.786, 1.506, 9.87], [5.776, 1.261, 10.542], [5.118, 4.548, 11.956], [1.493, 6.11, 11.773], [6.456, 7.503, 5.369], [3.256, 3.658, 10.185], [9.72, 5.074, 9.702], [7.07, 8.876, 7.583], [1.864, 7.557, 12.348], [6.671, 4.434, 11.187], [6.422, 4.859, 9.604], [9.716, 4.433, 11.187], [3.627, 3.917, 11.732], [9.544, 9.773, 10.512], [3.097, 2.569, 7.759], [2.08, 8.963, 5.563], [1.762, 10.338, 6.394], [2.645, 7.499, 6.045], [8.332, 1.097, 7.043], [2.472, 10.2, 7.837], [7.482, 9.965, 5.223], [10.321, 6.966, 8.093], [2.827, 8.668, 10.119], [4.007, 6.961, 5.355], [0.496, 5.795, 8.997], [2.37, 10.123, 12.282], [2.395, 1.121, 5.639], [9.404, 9.972, 8.897], [7.047, 5.987, 11.734], [0.201, 0.15, 6.723], [9.241, 6.435, 6.972], [7.943, 5.784, 7.663], [0.251, 1.898, 10.153], [3.154, 8.936, 8.571], [0.38, 8.916, 10.778], [3.113, 2.273, 9.339], [5.884, 4.93, 5.071], [6.398, 4.489, 21.42], [6.4, 7.99, 21.414], [8.926, 0.996, 21.614], [2.613, 9.912, 16.852], [8.923, 7.994, 21.611], [5.142, 0.989, 22.998], [8.523, 9.907, 18.045], [10.391, 4.492, 23.009], [3.672, 7.986, 21.604], [5.163, 2.921, 18.522], [5.875, 0.367, 14.94], [1.151, 1.002, 21.416], [2.458, 2.691, 19.736], [9.147, 5.06, 14.892], [5.143, 4.488, 23.003], [8.959, 2.944, 18.15], [5.886, 1.708, 16.294], [6.431, 2.742, 23.377], [2.175, 8.093, 17.668], [1.147, 4.49, 21.426], [10.392, 7.993, 22.998], [3.543, 6.599, 17.994], [1.036, 4.641, 19.253], [3.992, 2.735, 23.432], [2.321, 9.881, 19.706], [10.148, 9.753, 19.636], [1.183, 9.744, 23.36], [8.787, 9.976, 15.874], [2.56, 9.74, 21.893], [1.149, 7.988, 21.416], [3.676, 0.993, 21.607], [3.993, 9.738, 23.418], [10.176, 8.615, 17.452], [0.765, 1.039, 19.372], [6.388, 4.412, 19.289], [7.691, 2.906, 19.731], [9.242, 6.248, 23.431], [10.395, 0.994, 23.001], [6.402, 1.0, 21.418], [2.556, 2.74, 21.906], [7.342, 9.538, 19.749], [6.431, 9.741, 23.365], [9.618, 1.085, 18.046], [7.808, 6.242, 21.903], [3.236, 2.701, 17.789], [8.923, 4.493, 21.623], [6.192, 3.141, 14.595], [3.993, 6.242, 23.429], [6.457, 7.677, 19.263], [7.81, 9.744, 21.901], [7.532, 4.675, 17.571], [5.162, 5.992, 19.02], [0.915, 8.195, 19.329], [10.42, 2.89, 19.653], [5.14, 7.987, 22.993], [2.555, 6.237, 21.905], [9.244, 9.743, 23.429], [7.535, 4.266, 15.522], [1.182, 6.244, 23.377], [7.807, 2.744, 21.908], [1.765, 1.256, 17.6], [2.379, 6.357, 19.787], [5.577, 0.393, 11.898], [10.461, 6.413, 19.125], [7.608, 6.115, 19.814], [4.803, 8.482, 18.385], [4.154, 6.473, 16.136], [6.534, 5.924, 14.97], [9.244, 2.742, 23.437], [6.431, 6.241, 23.37], [1.183, 2.739, 23.38], [3.672, 4.489, 21.62], [10.474, 5.568, 12.156], [2.576, 4.67, 17.825], [4.185, 0.771, 17.365], [3.697, 9.457, 15.337], [8.38, 6.797, 13.435], [4.024, 2.882, 15.911], [6.774, 0.406, 17.653], [8.288, 3.936, 11.68], [5.926, 8.196, 11.192], [3.901, 0.657, 13.564], [8.357, 9.155, 11.356], [7.862, 2.428, 16.427], [4.436, 4.733, 14.561], [5.228, 0.307, 19.376], [7.499, 7.961, 17.562], [10.318, 4.304, 17.595], [5.799, 8.372, 15.702], [9.351, 6.384, 17.059], [7.928, 0.417, 13.434]]}, "notes_on_the_results": {"known_limit": "Where our DFT code holds a lanthanide's 4f shell in the core, it uses pslibrary's PAW files with an added f projector. That projector was set by agreement with VASP, so a repeat in VASP isn't wholly independent. "}, "run_times": ["melt and quench of 2 cells with the learned potential PET-MAD, 64 runs (163 atoms): 4,009 to 5,451 s each on 4 vCPUs (AMD EPYC).", "r²SCAN relaxation in our DFT code, 128 runs (163 atoms): 138 to 1,197 s each on 16 vCPUs (AMD EPYC, Intel Xeon).", "HSE06 single point in our DFT code, 4 runs (163 atoms): 580 to 788 s each on 16 vCPUs (AMD EPYC)."]}